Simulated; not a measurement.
{"series": "TiBr4*, on the clean faces of conductors", "what_changes": "the face", "about": "These values are gathered from the members' own records, and the series may have further members that aren't given here. A pair of members is compared in the methods that have both. The methods disagree on it if two put it in opposite orders, each by more than any stated margin, and it's otherwise too close to tell if one is within that margin. Signs are counted likewise. A percentage is null where the mean size is within the margin. Agreement between methods doesn't show that they're right.", "quantities": [{"quantity": "the energy of TiBr4(g) → TiBr4*, in eV", "methods_and_checks": ["Plane-wave PAW DFT. rev-vdW-DF2 made the structures and vibrations, from starts that learned potentials proposed, and r²SCAN+rVV10, optB88-vdW and RPBE are single points on those structures. optB88-vdW is close kin to rev-vdW-DF2, so their agreement shows little, and RPBE has no dispersion, so it binds large fragments too weakly. A star marks what is adsorbed. Each fragment is alone in its cell on a clean face, where a film that grows is crowded and rough. Energies are electronic, with no zero-point energy unless they say so. Against 9 binding energies of H, O and small molecules on Ru, Rh and Ir, derived from measurements, the mean absolute error was 0.33 eV (29% of the mean size) in rev-vdW-DF2, 0.49 (43%) in r²SCAN+rVV10, 0.33 (29%) in optB88-vdW and 0.29 (25%) in RPBE. In rev-vdW-DF2, all of them were too strong. RPBE's error is mostly that of NH₃ and two alkanes, which it binds too weakly or not at all. In rev-vdW-DF2, 7 differences between them of over 0.2 eV (0.61 on average) were 25% off, and 100% had the right sign. So rev-vdW-DF2 missed our pass mark (0.2 eV and 25%, with differences under 50% off and 85% right in sign). Trends between faces are barely tested. No measured case had a halogen, a precursor or a large ligand, or was on Mo or a compound. In all 26 whole reactions that were checked against tabulated enthalpies (of metal halides, carbonyls and RuO₄), all four methods put the way from the gaseous precursor to the film too far uphill, by a mean 1.6 to 1.9 eV a molecule (47% to 57% of the mean size). Their spread doesn't show this error, and how it's shared among the steps is unknown."], "members": [{"member": "Al₃Ti(110)", "note": "It has a moment in r²SCAN+rVV10 that differs from rev-vdW-DF2's by over 2 μB, so that energy may include the slab's own magnetism. It had the program's warning on its electronic state: unconfirmed state.", "rev-vdW-DF2": -2.3, "r²SCAN+rVV10": -2.47, "optB88-vdW": -2.31, "RPBE": -1.0}, {"member": "C49-TiSi₂(021)", "note": "In DFT 1 of its 6 starts didn't stay whole, and the lowest of those became TiBr3* + Br*, so this minimum may be a high and short-lived one, whose energy is no guide to how strongly the face binds it.", "rev-vdW-DF2": -0.54, "r²SCAN+rVV10": -0.53, "optB88-vdW": -0.66, "RPBE": 0.25}, {"member": "C54-TiSi₂(111)", "note": "In DFT 1 of its 5 starts didn't stay whole, and the lowest of those became TiBr3* + Br*, so this minimum may be a high and short-lived one, whose energy is no guide to how strongly the face binds it.", "rev-vdW-DF2": -0.99, "r²SCAN+rVV10": -0.97, "optB88-vdW": -0.98, "RPBE": 0.54}, {"member": "C54-TiSi₂(131)", "note": "In DFT 1 of its 4 starts didn't stay whole, and the lowest of those became TiBr3* + Br*, so this minimum may be a high and short-lived one, whose energy is no guide to how strongly the face binds it.", "rev-vdW-DF2": -3.56, "r²SCAN+rVV10": -3.77, "optB88-vdW": -3.51, "RPBE": -1.71}, {"member": "TiN(100)", "rev-vdW-DF2": -3.78, "r²SCAN+rVV10": -4.34, "optB88-vdW": -3.94, "RPBE": -1.94}, {"member": "TiSi(210)", "rev-vdW-DF2": -2.52, "r²SCAN+rVV10": -2.5, "optB88-vdW": -2.49, "RPBE": -0.67}, {"member": "γ-TiAl(110)", "rev-vdW-DF2": -2.39, "r²SCAN+rVV10": -2.56, "optB88-vdW": -2.42, "RPBE": -1.18}], "agreement": {"margin": 0.05, "all methods but RPBE": {"on_each_member's_sign": {"agree": 7, "disagree": 0}, "on_each_pair's_order": {"agree": 19, "disagree": 1, "too_close_to_tell": 1}}, "all methods": {"on_each_member's_sign": {"agree": 5, "disagree": 2}, "on_each_pair's_order": {"agree": 18, "disagree": 3}}, "r²SCAN+rVV10 against rev-vdW-DF2": {"on_each_member's_sign": {"agree": 7, "disagree": 0}, "on_each_pair's_order": {"agree": 19, "disagree": 1, "too_close_to_tell": 1}, "mean_difference": -0.151, "mean_absolute_difference_as_percent_of_the_mean_size": 7.2, "mean_absolute_difference_in_changes_between_members_as_percent_of_their_mean_size": 15.8}, "optB88-vdW against rev-vdW-DF2": {"on_each_member's_sign": {"agree": 7, "disagree": 0}, "on_each_pair's_order": {"agree": 21, "disagree": 0}, "mean_difference": -0.0329, "mean_absolute_difference_as_percent_of_the_mean_size": 2.5, "mean_absolute_difference_in_changes_between_members_as_percent_of_their_mean_size": 6.4}, "RPBE against rev-vdW-DF2": {"on_each_member's_sign": {"agree": 5, "disagree": 2}, "on_each_pair's_order": {"agree": 18, "disagree": 3}, "mean_difference": 1.48, "mean_absolute_difference_as_percent_of_the_mean_size": 64.5, "mean_absolute_difference_in_changes_between_members_as_percent_of_their_mean_size": 33.2}}}]}